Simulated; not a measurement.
{"formula": "GaAl7O12", "space_group": "R-3", "property": "band gap under pressure", "method": {"name": "r²SCAN, from cells of slightly less and more volume with the shape and atoms relaxed, at 0 K", "program": "dft", "known_error": "In our tests of r²SCAN on nine mostly stiff crystals without moments, the gap's dE/d ln V was on average 1.0 eV from the measured one and its dE/dP 7 meV per GPa, though a soft crystal's error per GPa can be many times that."}, "notes": ["The remaining notes are on the crystal's structure and ground state.", "The gap in r²SCAN is typically 20 to 30% too narrow, by our tests."], "structure": {"cell": {"a": 9.575, "c": 13.056}, "sites": [["Ga", "6c", 0, 0, 0.1435], ["Al", "6c", 0, 0, 0.3511], ["Al", "18f", 0.0017, 0.5011, 0.1475], ["Al", "18f", 0.0024, 0.5004, 0.3514], ["O", "18f", 0.0005, 0.347, 0.7513], ["O", "18f", 0.0025, 0.1565, 0.2523], ["O", "18f", 0.0138, 0.179, 0.5833], ["O", "18f", 0.0139, 0.8276, 0.0815]], "relaxed_in": "r²SCAN", "starting_structure": "an ordered model of a disordered alloy, made by putting other elements into a structure from the Materials Project or the Crystallography Open Database and relaxing it with the learned potential PET-OMat"}, "values": {"gap_slope_with_pressure_meV_per_GPa": 48.6, "gap_slope_with_log_volume_eV": -12.3, "least_direct_gap_slope_with_log_volume_eV": null, "hydrostatic_bulk_modulus_GPa": 254}, "ground_state": {"method": "r²SCAN", "program": "dft", "energy_above_hull_meV_per_atom": 8, "band_gap_eV": 6.36, "magnetic_order": "none"}, "notes_on_the_results": {"notes": ["With 2% less and more volume (steps of 0.02 in ln V), and the shape and atoms relaxed, the pressure changes by +5.27 and −4.87 GPa, which is a bulk modulus of 254 GPa. Each 1% of volume changes a by 0.32% and c by 0.36%.", "The r²SCAN gap changes by +248 meV when squeezed and by −245 meV when stretched, so dE/d ln V is −12.34 eV and dE/dP is 48.6 meV per GPa.", "The least direct gap is given no slope, since the cell folds the bands of a smaller one."]}, "run_times": {"this_property": ["r²SCAN relaxation in a fixed cell, 5 runs (40 atoms, 112 k-points): from 11 s (1 step) to 24 s (4 steps) on 16 vCPUs (AMD EPYC), summing to 79 s.", "r²SCAN single point with band energies, 3 runs (40 atoms, 32 k-points, bands at 29 k-points): 8 to 9 s each on 16 vCPUs (AMD EPYC), summing to 26 s.", "Together these used 28 vCPU-minutes."]}}